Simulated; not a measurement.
{"formula": "CrSi2", "space_group": "P6_222", "property": "relaxed structure and ground state", "method": {"name": "LDA", "program": "dft", "in_general": "The crystal is relaxed with density functional theory in a plane-wave PAW code, using LDA, the local density approximation, with spin. DFT starts from a learned potential's guess (PET-MAD or PET-OMat) where that lies near the starting structure, and from the starting structure too where the guess goes far. A few collinear magnetic orders are tried wherever a moment survives, and the relaxation keeps the starting symmetry unless such an order lowers it. All this is at 0 K, for perfectly ordered crystals, without zero-point energy, spin–orbit coupling, a Hubbard U or long-range dispersion forces.", "caveats": ["Its PAW files were made for PBE, and in tests two programs' LDA formation energies typically differed by 0.01 eV per atom, and by 0.02 in oxides."]}, "structure": {"cell": {"a": 4.335, "c": 6.27}, "sites": [["Cr", "3c", 0.5, 0, 0], ["Si", "6i", 0.1666, 0.3332, 0]], "relaxed_in": "LDA", "starting_structure": "a measured one from the Crystallography Open Database", "before_relaxation": {"space_group": "P6_222", "cell": {"a": 4.422, "c": 6.351}, "sites": [["Cr", "3c", 0.5, 0, 0], ["Si", "6i", 0.1667, 0.3334, 0]]}}, "values": {"volume_Å3_per_atom": 11.34, "density_g_per_cm3": 5.28, "formation_energy_eV_per_atom": -0.458, "band_gap_eV": 0.32, "least_direct_gap_eV": 0.52, "magnetic_order": "none"}, "measured": ["Measured at an unlisted temperature: a = 4.422 Å and c = 6.351 Å (Arkiv foer Kemi, Mineralogi och Geologi, A 11, 1, 1934; COD 1010033). Cells that old were often given in kX units, and so may be 0.2% too short. The relaxed volume is 5.1% smaller. In the measured cell, the relaxed fractional coordinates put every atom within 0.01 Å of its measured place."], "notes_on_the_results": {"notes": ["Relaxed CrSi₂: space group P6_222, 9 atoms in the primitive cell, 11.34 Å³ per atom, 5.28 g/cm³", "Neighbours: Cr has 10 Si (4 at 2.44 and 6 at 2.50 Å) and 4 Cr at 3.01 Å. Si has 5 Si (2 at 2.44 and 3 at 2.50 Å) and 5 Cr (2 at 2.44 and 3 at 2.50 Å).", "Formation energy: −0.458 eV per atom, from bcc Cr (space group Im-3m) and Si (space group Fd-3m).", "Magnetism: no moments. No lower state came from starting with parallel or opposed spins.", "Band gap (LDA): 0.32 eV, indirect, from L to M. The least direct gap is 0.52 eV, at L."]}, "run_times": {"this_calculation": ["LDA single point, 8 runs: from 4 s (9 atoms, 144 k-points, light settings) to 17 s (9 atoms, 384 k-points, spin-polarised, light settings) on 4 vCPUs (AMD EPYC), summing to 78 s.", "LDA single point, 2 runs (18 atoms, spin-polarised, light settings): 13 s (192 k-points) and 19 s (256 k-points) on 16 vCPUs.", "LDA relaxation (9 atoms, 245 k-points, 5 steps): 5 s on 4 vCPUs (AMD EPYC).", "LDA single point with band energies, 2 runs (9 atoms, 245 k-points): 5 s (bands at 20 k-points) and 7 s (bands at 111 k-points) on 4 vCPUs (AMD EPYC).", "Together these used 15 vCPU-minutes."]}}